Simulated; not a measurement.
{"formula": "Na4SnSe4", "space_group": "P-42_1c", "property": "large polarons", "method": {"name": "r²SCAN+rVV10, by Fröhlich's model and Feynman's solution of it, from the band masses, the Born charges and the vibrations at Γ, with the response to a field in r²SCAN", "program": "dft", "known_error": "In our tests on six simple semiconductors and halides, the electrons' coupling lay within 20% of the value that follows from measurements in five (listed by Devreese, arXiv:cond-mat/0004497) and was half of it in CuCl (whose measured phonon we took from memory), and holes, edges of d or f bands and compounds of Pb, Bi or Po weren't tested."}, "notes": ["Spin–orbit coupling is left out. Where an edge is made of the levels of Sn or Se, other than s levels, it can change that carrier's mass severalfold, and the other values change with the mass.", "Masses are in electron masses, at the polar phonons' energy from each band edge, and α is the Fröhlich coupling. The model leaves out short-range forces, which can trap a carrier whatever its α.", "The remaining notes are on the crystal's structure and ground state.", "The gap in r²SCAN+rVV10 is typically 20 to 30% too narrow, by our tests."], "values": {"electron_frohlich_coupling": 1.31, "electron_polaron_binding_meV": 33, "electron_polaron_mass_m_e": 0.36, "hole_frohlich_coupling": 2.46, "hole_polaron_binding_meV": 62, "hole_polaron_mass_m_e": 1.6, "mean_longitudinal_polar_phonon_meV": 24}, "structure": {"cell": {"a": 8.089, "c": 7.264}, "sites": [["Na", "8e", 0.0917, 0.3042, 0.4713], ["Sn", "2a", 0, 0, 0], ["Se", "8e", 0.0983, 0.7565, 0.8083]], "relaxed_in": "r²SCAN+rVV10", "starting_structure": "a calculated one from the Materials Project"}, "ground_state": {"method": "r²SCAN+rVV10", "program": "dft", "energy_above_hull_meV_per_atom": 0, "magnetic_order": "none"}, "notes_on_the_results": {"notes": ["ε∞ is 4.45 and ε₀ is 8.25, and 1/ε∞ − 1/ε₀, as a mean over directions, is 0.103. The longitudinal polar modes that screen most lie between 17 and 31 meV.", "Electrons, at Γ: the conductivity mass is 0.28, and α uses ⟨√m⟩² = 0.28. Summed over the polar modes, α is 1.31, and with a mean phonon of 25 meV the length √(ħ/2mω) is 23.5 Å. The polaron is bound by 32.7 meV, and its mass is 0.36.", "Holes, at Γ: the conductivity mass is 0.96, and α uses ⟨√m⟩² = 1.0, over 2 bands. Summed over the polar modes, α is 2.46, and with a mean phonon of 25 meV the length √(ħ/2mω) is 12.5 Å. The polaron is bound by 62.4 meV, and its mass is 1.6. The bands' mixing, which is left out, would make the polaron heavier. By direction and band, the masses run from about 0.40 to 2.4 or more, so one mass stands for them only roughly."]}, "run_times": {"this_property": ["r²SCAN+rVV10 finite-difference Γ-point phonons with their ground state (18 atoms, 36 k-points): 2.1 min on 16 vCPUs (AMD EPYC).", "r²SCAN DFPT permittivity and Born charges with their ground state (18 atoms, 36 k-points, further k-points of its own for the field's response): 35 s on 16 vCPUs (AMD EPYC).", "r²SCAN+rVV10 single point with band energies (18 atoms, 24 k-points, bands at 49 k-points): 19 s on 16 vCPUs (AMD EPYC).", "Together these used 47 vCPU-minutes."]}}